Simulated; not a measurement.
{"formula": "Ta2RhAu", "space_group": "P4/mmm", "property": "optical response and colour of a metal", "method": {"name": "r²SCAN", "program": "dft", "known_error": "In our tests on 21 metals, its reflectance near 633 nm missed the measured one by 4 percentage points in the median, but by 19 to 28 in copper, TiN and AuAl₂, and in an earlier test by 38 in VN."}, "notes": ["The spectrum is that of independent particles, without local fields or spin–orbit coupling. The free electrons' damping isn't calculated, but taken as 0.1 eV. The transitions between bands are smeared by 0.1 eV, and their lifetimes, which would smooth peaks and dips, are left out.", "A reflectance is a flat surface's at normal incidence, and the colour is that of its mirror reflection in daylight. They and ε are means over polarisations. The film is free-standing and has that mean ε, and the sunlight is AM1.5G. The sphere is far smaller than the wavelength, and a value for a range is a mean over photon energy.", "r²SCAN puts the filled d bands of Au too high, so any transitions from them begin too low, in a true metal by some tenths of an eV.", "The lowest plasmon is taken as the first energy at which ε₁ rises through zero with an ε₂ under 2, or under 5 if that zero is sharp. The strongest peak of energy loss can lie far higher. Over 8 eV ε₁ often grazes zero, so the plasmon can be many eV wide, and another zero could have counted. Its energy hasn't been tested against measurement."], "values": {"unscreened_plasma_energy_of_free_electrons_eV": 6.14, "least_unscreened_plasma_energy_over_polarisations_eV": 5.03, "polarisation_of_plasmon_and_onset": "across c", "lowest_plasmon_eV": 13.51, "interband_onset_eV": null, "reflectance_percent": {"450 nm": 52, "550 nm": 61, "633 nm": 60, "650 nm": 60}, "permittivity_at_633_nm": {"ε1": -5.5, "ε2": 25}, "interband_ε2": {"0.5 eV": 75, "0.75 eV": 46, "1 eV": 34, "1.25 eV": 31, "1.5 eV": 25, "2 eV": 24, "3 eV": 13, "5 eV": 11}, "plasmonic_quality_−ε1/ε2_at_633_nm": 0.22, "colour_CIELAB": {"L*": 82, "a*": -2, "b*": 7, "C*": 7}, "sunlight_absorbed_by_an_opaque_piece_percent": 36, "daylight_through_a_10_nm_film_percent": 20, "width_of_hyperbolic_range_eV": 0.0, "absorption_of_a_small_sphere_in_water_um2_per_um3": {"400 to 700 nm": 15, "700 to 1350 nm": 4.7}, "mean_interband_ε2_from_800_to_2500_nm": 39}, "structure": {"cell": {"a": 2.841, "c": 8.141}, "sites": [["Ta", "2g", 0, 0, 0.2345], ["Rh", "1c", 0.5, 0.5, 0], ["Au", "1d", 0.5, 0.5, 0.5]], "relaxed_in": "r²SCAN", "starting_structure": "a calculated one from the Alexandria database"}, "ground_state": {"method": "r²SCAN", "program": "dft", "energy_above_hull_meV_per_atom": 72, "magnetic_order": "none"}, "notes_on_the_results": {"notes": ["The free electrons' plasma energy is 6.14 eV (6.6 across c and 5.0 along c). The plasmon is given for light polarised across c, where the crystal conducts best. That polarisation's ε₁ first rises through zero at 3.33 eV, but with an ε₂ of 12 that is too damped to count as a plasmon. The lowest zero that is sharp, or has little loss, is the plasmon at 13.51 eV.", "For light polarised across c, the ε₂ of the transitions between bands is already over 1 at 0.3 eV, the lowest energy that is looked at, so no onset is given. A clear window, in which it stays under 1 just above the plasmon, is looked for only where the plasmon lies under 5 eV.", "At 633 nm, by axis, ε is −9.8 + 29i across c and 3.2 + 18i along c. Depending on the polarisation, it reflects 66% across c and 49% along c, a contrast of 17 points.", "The absorption of a small sphere of it in water has no strong, clear peak between 0.5 and 5 eV, but rises to 42 μm² per μm³ by 5 eV. The sphere's plasmon needs ε₁ near −3.5 and a small ε₂.", "From 4.00 eV to 5.63 eV, ε₁ is negative for one polarisation and positive for another, and that is the widest of several such stretches. But to count as hyperbolic it has to be larger in size than ε₂ in both, and no such range is 0.05 eV wide. Within that stretch it comes nearest at 5.00 eV, where ε is −4.7 + 11i across c and 4.5 + 11i along c."]}, "run_times": {"this_property": ["r²SCAN single point with independent-particle optics (4 atoms, 968 k-points, 484-point k-mesh for the optics, 69 bands, k·p interpolation between the k-points): 48 s on 4 vCPUs (Intel Xeon)."]}}